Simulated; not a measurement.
{"material": "amorphous Si₆₆La₃₄ oxynitride with 15% N", "nominal_atomic_percent": {"La": 12.58, "N": 9.45, "O": 53.55, "Si": 24.42}, "how_its_cells_were_made": "The learned potential PET-MAD-S 1.6 cooled 6 melts of about 100 atoms (starting temperature 3900 to 4400 K) at 85 to 97 K/ps, with its pressure corrected to DFT's, to 45% of their starting temperature, and then to 300 K in a few ps. VASP, in r²SCAN+rVV10 without spin, then relaxed each glass's atoms and volume at 0 K. Springs kept the hot anions from pairing. So fast a quench leaves more disorder than a real glass has, and the composition may really crystallise or unmix.", "cells": 6, "density": {"method": "The volume that VASP's r²SCAN+rVV10 gave after the learned potential's quench.", "known_error": "It was 4% from the measured density (root mean square) in 45 oxide glasses and dense films.", "g_per_cm3": 4.11}, "thermal_conductivity": {"method": "Calculated by the harmonic theory of Allen and Feldman, in r²SCAN+rVV10 without spin, by our plane-wave PAW DFT code. That relaxed each cell's atoms again at its volume, to 0.003 eV/Å, and found its force constants by perturbation theory, at 500 eV and Γ. They were interpolated to 4×4×4 wavevectors, with the long-ranged forces of the Born charges. A mode's diffusivity sums its couplings to the others by the heat flux, and we gave that sum's delta function a Gaussian's standard deviation of 1.3 meV, which is four spacings of the lower half of the modes. The modes have Bose–Einstein statistics, and the structure is frozen at every temperature. Anharmonicity, the long free paths of sound waves, any electrons' heat and a film's interfaces are left out.", "known_error": "It usually reads low, and it failed its check on films. For about 55 bulk oxide glasses at room temperature, it gave a median 0.8 of the measured value, and 0.65 to 1.1 for eight in ten. About a quarter of those were measured as diffusivities, which we multiplied by our own heat capacities. For 19 oxide and nitride films the median was 0.8 too, but that range was 0.5 to 1.6, and it predicted the changes between one laboratory's films no better than assuming none. In–Zn and In–Ga–Zn oxides read 0.45 to 0.75, and no oxide of Hf or Zr could be checked. Other temperatures are nearly unchecked, and the cold values can be much lower still, as Si₃N₄'s was at 100 K.", "numerical_tests": "In tests on three to fourteen oxide cells each, other k-points, a higher cutoff or HSE06 moved the value at 300 K by under 2%. Twice the atoms moved Al₂O₃'s by 2%, and SiO₂'s by −1 ± 8%. VASP's force constants, with our own sum, agreed within 3% in two cells.", "cautions": ["Some of these results are doubtful; see the notes after them."], "at_300_k_w_per_m_k": 0.686, "its_standard_error_over_the_cells": 0.01, "by_cell_at_300_k_w_per_m_k": {"1": 0.715, "2": 0.677, "3": 0.711, "4": 0.646, "5": 0.704, "6": 0.664}, "thermal_diffusivity_at_300_k_mm2_per_s": 0.347, "by_temperature_w_per_m_k": {"100 K": 0.353, "150 K": 0.48, "200 K": 0.571, "250 K": 0.637, "300 K": 0.686, "400 K": 0.753, "500 K": 0.795, "600 K": 0.822}, "notes_on_the_results": {"cautions": ["In cell 3, some interpolated modes away from Γ are imaginary, and are left out."]}}, "minimum_thermal_conductivity": {"method": "Cahill and Pohl's formula, for comparison, with the speeds of sound from Voigt's averages of VASP's r²SCAN+rVV10 elastic constants. For those a learned potential proposed how the ions follow a strain.", "known_error": "For about 75 oxides and nitrides, the value at 300 K was a median 1.0 times the measured one, and 0.7 to 1.6 for eight in ten. Such cells' Young's moduli average about a fifth under the measured ones, so the speeds are probably a tenth low.", "longitudinal_and_transverse_speeds_km_per_s": [5.26, 2.91], "at_300_k_w_per_m_k": 0.95, "at_high_temperature_w_per_m_k": 1.1}, "thermodynamics": {"method": "Our harmonic sums over the same r²SCAN+rVV10 modes of our DFT code, at constant volume.", "known_error": "They weren't checked against measurements. They leave out anharmonicity, expansion, the glass transition and the configurational entropy.", "heat_capacity_j_per_g_k": {"100 K": 0.197, "150 K": 0.292, "200 K": 0.368, "250 K": 0.43, "300 K": 0.481, "400 K": 0.555, "500 K": 0.604, "600 K": 0.636}, "vibrational_entropy_at_300_k_j_per_k_and_mole_of_atoms": 17.2, "zero_point_energy_mev_per_atom": 88.8}, "vibrations": {"method": "Our sums over the same harmonic r²SCAN+rVV10 modes and Allen–Feldman diffusivities of our DFT code, with the cells pooled. A participation ratio is 1 where all atoms share a mode's energy equally.", "known_error": "They weren't checked against measurements. In four cells of various glasses, VASP's wavenumbers agreed within about 5 cm⁻¹ (root mean square). So small a cell describes the lowest band poorly, and overstates a localised mode's participation ratio.", "columns": ["per cent of the modes", "their mean diffusivity in mm²/s", "per cent of the conductivity at 300 K", "their mean participation ratio at Γ", "per cent of the infrared intensity at Γ, by the Born charges of every cell"], "by_wavenumber_per_cm": {"0 to 100": [8.8, 0.579, 22.2, 0.17, 1.2], "100 to 200": [15.5, 0.403, 26.2, 0.34, 5.5], "200 to 300": [13.2, 0.331, 17.0, 0.41, 5.2], "300 to 400": [12.0, 0.32, 13.4, 0.4, 6.3], "400 to 500": [11.7, 0.322, 11.4, 0.42, 11.2], "500 to 600": [7.1, 0.227, 4.2, 0.33, 4.4], "600 to 700": [4.7, 0.141, 1.4, 0.23, 3.2], "700 to 800": [4.7, 0.114, 0.9, 0.18, 5.9], "800 to 900": [5.5, 0.1, 0.7, 0.13, 15.9], "900 to 1000": [8.3, 0.181, 1.5, 0.18, 24.6], "1000 to 1100": [6.3, 0.235, 1.1, 0.16, 11.6], "1100 to 1200": [1.8, 0.138, 0.1, 0.06, 4.2], "1200 to 1300": [0.3, 0.033, 0.0, 0.02, 0.9]}}, "dielectric_response": {"method": "Perturbation theory in r²SCAN+rVV10 by our DFT code, on a shifted 2×2×2 mesh, with the ions' part from the harmonic modes at Γ. One soft mode can dominate that part in a cell, so these are medians over every cell.", "known_error": "These weren't themselves checked against measurements. In 356 oxide cells both constants were a median 2% above those of a method in VASP, whose static constant erred by about 25% against measured oxides. That one was 1.6 to 1.8 times too high for five of nine films with much La or Zr, and only 0.4 to 0.6 of the four highest measured constants, those of Nb₂O₅, SrTa₂O₆, LaLuO₃ and a bismuth borate.", "electronic_dielectric_constant": 3.22, "static_dielectric_constant": 12.5, "mean_born_charges_e": {"La": 3.99, "N": -2.35, "O": -2.0, "Si": 3.23}}, "run_times": ["r²SCAN+rVV10 relaxation, perturbation theory with a field and Allen–Feldman sums in our DFT code, 6 runs (100 atoms): 476 to 547 s each on 16 vCPUs (AMD EPYC)."]}